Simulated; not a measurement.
{"film": "amorphous In–Zn oxide (In:Zn = 1:1)", "defect": "one added H", "method": "Plane-wave PAW DFT in VASP 6.6.1, with the potentials In_d, Ga_d_GW, Zn, O and H, at 450 eV, in a periodic amorphous cell of about 72 metal atoms, made self-consistent at the one k-point (¼, ¼, ¼). Each run begins with a rough one in PBEsol, which in a charged cell gives a BRMIX warning, as it starts from neutral atoms. Every run is a single point at a structure that r²SCAN relaxed in our DFT code, in a cell that a learned potential had quenched. A defect's structure is a minimum from a search about one site. It needn't be the lowest there, nor its charge the stable one. The cell has one defect for about 100 O, and a uniform background cancels any charge. Its O are matched to the perfect film's by the least movement, which also names any vacant site, and a distance from the defect is from the nearest of that site and its H. r²SCAN and LAK are meta-GGAs, and HSE06 is a screened hybrid. A quadrupole coupling, as NMR sees it, is C_Q = eQV_zz/h, where V_zz is the largest principal value in size of the electric field gradient at the nucleus, with the atoms at rest and no spin. η is that tensor's asymmetry, from 0 to 1, and near 1 the sign of C_Q means little. Q is 2.85783 for ²H, −25.58 for ¹⁷O, 772 for ¹¹⁵In, 107 for ⁷¹Ga and 122 for ⁶⁷Zn, in mb (Pyykkö, Mol. Phys. 116, 1328, 2018), the last good to 8%. The cores are frozen, so their polarisation is left out. The atoms described are any H, any hydroxyl's O, the nearest metal to any H on metal and, where electrons are trapped, the nearby metal or pair of metals whose spheres gain most s electrons in r²SCAN. Beside an H, those must also match the metals that hold the electrons in our DFT code. If that leaves no O or no metal, the most changed one is added, which is that within 4 Å whose 1s level the defect moves most, up or down. In, Ga and Zn count as bonded to O within 2.65, 2.35 and 2.5 Å, and to H within 2.45, 2.2 and 2.25, and H to O within 1.3.", "film's_making": "The film is modelled by 7 cubic, periodic and stoichiometric cells of 162 atoms, with no surface and no hydrogen of their own. A learned potential cooled each from a melt, at 10 K/ps from 1,900 to 700 K, at no pressure. 5 more of this film's cells were dropped for beginning to crystallise. r²SCAN relaxed the cells to zero pressure, though a cube keeps a shear stress of about 1 GPa, and aged them: it put a vacancy (neutral, and +2) or a proton at each O, or a hydride beside each metal atom, relaxed, undid that and relaxed again, and kept any form that was over 0.04 eV lower with no O–O or metal–metal bond. A wider search can still find lower ones. A sputtered or ALD film isn't made so, and its structure may differ.", "known_errors": "Against PySCF's r²SCAN with all electrons in 11 small molecules, the gradients at In, Ga and Zn were on average 10 to 12% too small with the usual potentials, and 2 to 4% with semicore ones, which free the next s and p shells. With either they were about 4% too small at O, and 3% too large at H. In four cells of amorphous InGaZnO₄, semicore potentials raised In's by 10%, Ga's by 9% and Zn's by 4%. No value here is corrected for that. In five defects' cells with the usual potentials, a cutoff of 600 eV or four k-points moved an element's in r²SCAN by under 1% on average. No larger cell was tried, and no second code has repeated a film.", "lab_check": "Against seven measured couplings of Zn, Ga and O in crystalline oxides and hydroxides, r²SCAN's median miss was 20%, which misses our bar of 15%, LAK's 20% and HSE06's 18%. r²SCAN's were 20 to 26% too small at three Ga, 43% at the one Zn, and up to 17% too large at three O. With semicore potentials, which we tried afterwards, its median miss was 18%. We found none at In or H, or in a film.", "series": "Quadrupole couplings: added H atoms in amorphous In–Zn oxide (In:Zn = 1:1)", "cell": {"name": "cell 1, site 74", "atoms_with_no_defect": "In36 Zn36 O90", "side_Å": 12.82, "film's_density_g/cm³": 6.32}, "charge": "−1", "hydrogen_is": "a hydroxyl", "atoms_within_4_Å_of_the_defect_or_described_below,_by_their_numbers_in_this_cell,_xyz_in_Å": "H 162: 0.00 0.00 0.00; O 73: -0.26 0.91 -0.24; O 153: -0.65 -2.02 0.78; O 140: 1.83 -1.33 -0.63; In 26: -2.18 0.14 -1.48; In 10: 1.84 1.83 -0.56; In 29: -1.49 1.69 1.49; Zn 59: 0.58 -2.81 -0.46; O 154: -0.23 0.36 2.90; O 100: -2.87 0.39 0.51; O 116: 2.57 0.95 1.26; Zn 48: 2.79 -0.98 0.97; O 74: 1.67 1.23 -2.47; In 4: 0.03 -1.83 2.73; O 91: -1.18 -0.01 -3.28; Zn 47: -2.23 -2.96 0.30; O 124: 0.04 -2.83 -2.44; O 95: -2.90 -1.89 -1.40; In 28: 1.47 1.64 3.07; Zn 61: 0.10 1.42 -3.61; In 30: 2.37 -1.76 -2.54; O 160: -0.12 3.05 2.44; O 107: 1.08 3.77 -0.46; Zn 56: 2.68 -1.60 3.60", "about_this_form": ["Its H is bonded as at charge +1, and metals nearby trap the two further electrons. Except in Ga-rich films with no In, such forms nearly always lie over their site's form at +1 in HSE06, even with the Fermi level at the conduction edge.", "The film doesn't go back once this defect is undone, so its changes include a lasting rearrangement."], "nuclei": [{"nucleus": "²H of atom 162", "is": "a hydroxyl's H", "neighbours_(and_how_many_O_each_metal_has)": "nearest O at 0.979 and 2.26 Å; its O has In at 2.27 Å (6 O), In at 2.31 Å (5 O), In at 2.41 Å (5 O)", "C_Q_MHz": {"r²SCAN": 0.263, "LAK": 0.263, "HSE06": 0.264}, "η": {"r²SCAN": 0.05, "LAK": 0.05, "HSE06": 0.05}}, {"nucleus": "¹⁷O of atom 73", "is": "a hydroxyl's O", "neighbours_(and_how_many_O_each_metal_has)": "In at 2.27 Å (6 O), In at 2.31 Å (5 O), In at 2.41 Å (5 O); H at 0.979 Å", "from_the_defect_Å": 0.98, "in_the_perfect_film": "Zn at 1.87 Å (4 O), Zn at 1.91 Å (4 O), In at 2.00 Å (5 O)", "moved_from_there_Å": 3.1, "in_the_perfect_film_in_r²SCAN": {"C_Q_MHz": 4.29, "η": 0.54}, "C_Q_MHz": {"r²SCAN": -5.46, "LAK": -5.79, "HSE06": -5.39}, "η": {"r²SCAN": 0.48, "LAK": 0.43, "HSE06": 0.49}}, {"nucleus": "¹¹⁵In of atom 4", "is": "a metal with a share of the trapped electrons", "neighbours": "O at 2.07, 2.22, 2.23 and 2.27 Å; nearest metal Zn at 2.80 Å", "from_the_defect_Å": 3.29, "in_the_perfect_film": "O at 2.02, 2.15, 2.17, 2.17 and 2.18 Å; nearest metal Zn at 2.97 Å", "moved_from_there_Å": 0.16, "s_electrons_gained_in_r²SCAN": 0.07, "in_the_perfect_film_in_r²SCAN": {"C_Q_MHz": 147, "η": 0.43}, "C_Q_MHz": {"r²SCAN": -125, "LAK": -133, "HSE06": -133}, "η": {"r²SCAN": 0.37, "LAK": 0.34, "HSE06": 0.37}}, {"nucleus": "⁶⁷Zn of atom 56", "is": "a metal with a share of the trapped electrons", "neighbours": "O at 2.01, 2.03 and 2.04 Å; nearest metal Zn at 2.71 Å", "from_the_defect_Å": 4.76, "in_the_perfect_film": "O at 1.91, 1.95, 1.98 and 2.03 Å; nearest metal In at 2.96 Å", "moved_from_there_Å": 0.33, "s_electrons_gained_in_r²SCAN": 0.06, "in_the_perfect_film_in_r²SCAN": {"C_Q_MHz": 15.4, "η": 0.95}, "C_Q_MHz": {"r²SCAN": -8.4, "LAK": -9.6, "HSE06": -9.9}, "η": {"r²SCAN": 0.67, "LAK": 0.61, "HSE06": 0.59}}], "other_atoms_within_4_Å": {"columns": "the atom (and its neighbours), its distance from the defect in Å, C_Q in MHz in the perfect film in r²SCAN, the same here in r²SCAN, LAK and HSE06, and η here in r²SCAN", "rows": ["O 153 (InZn2) 2.26 4.14 -3.20 -2.95 -3.40 0.67", "O 140 (InZn2, was InZn3) 2.35 3.23 -4.27 -3.96 -4.53 0.81", "In 26 (5 O, was 4 O) 2.63 -305 -287 -286 -306 0.67", "In 10 (5 O) 2.65 -180 -211 -210 -224 0.98", "In 29 (6 O, was 5 O) 2.71 341 139 140 148 0.79", "Zn 59 (4 O) 2.91 47.3 12.7 12.8 13.0 0.32", "O 154 (In4) 2.93 -1.47 -0.75 -0.64 -0.86 0.69", "O 100 (In4, was In3) 2.94 4.29 -2.65 -2.45 -2.80 0.36", "O 116 (In3Zn) 3.02 -2.39 -1.92 -1.87 -2.03 0.55", "Zn 48 (3 O, was 4 O) 3.11 10.0 21.1 20.7 21.2 0.18", "O 74 (In2Zn) 3.23 4.34 5.04 4.63 5.31 0.50", "O 91 (In2Zn) 3.49 -5.81 -5.87 -5.48 -6.25 0.90", "Zn 47 (4 O) 3.72 -18.3 23.6 24.2 24.2 0.10", "O 124 (In3Zn, was In4) 3.74 -2.98 2.98 2.78 3.11 0.43", "O 95 (In2Zn2) 3.74 1.26 2.14 1.92 2.34 0.39", "In 28 (6 O) 3.77 93 -103 -102 -107 0.58", "Zn 61 (4 O) 3.89 38.3 37.5 38.1 37.8 0.26", "In 30 (5 O) 3.89 -293 -231 -229 -245 0.52", "O 160 (In3Zn) 3.91 -2.20 -1.64 -1.52 -1.75 0.89", "O 107 (In2Zn, was In2Zn2) 3.95 -1.41 2.45 2.24 2.62 0.25"]}, "run_times": ["r²SCAN ground state, with core levels and field gradients, in VASP, 2 runs (162 to 163 atoms): 546 to 597 s each on 16 vCPUs (AMD EPYC, Intel Xeon).", "LAK ground state, with core levels and field gradients, in VASP (163 atoms): 781 s on 16 vCPUs (Intel Xeon).", "HSE06 ground state, with core levels and field gradients, in VASP (163 atoms): 3,571 s on 16 vCPUs (AMD EPYC)."]}